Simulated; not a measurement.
{"formula": "IrSbSe", "space_group": "P2_13", "property": "surface energy and band edges", "of": {"face": "(2 1 0)", "termination": "Sb, with Ir at 0.33 Å beneath it as cut"}, "method": {"name": "r²SCAN on a slab, with HSE06 for the band edges that are marked so", "program": "dft", "known_error": "In our tests on ten faces, ionisation energies were on average 0.4 eV off in HSE06 and 0.8 in r²SCAN, and up to 1.1 and 1.7 too low (MgO), and seven faces' affinities 0.3 and 0.4 eV off on average, and up to 0.9 and 1.2; the surface energy is untested."}, "notes": ["The band edges given are the crystal's own.", "The surface stress is rough: in our test on one face of a metal, it went from 0.8 to 1.9 N/m with the mesh and the thickness.", "The cut breaks 6.9 Ir–Se (2.57 Å), 4.6 Ir–Sb (2.61 Å) and 2.3 Sb–Se (2.64 Å) bonds per nm², for the two new faces together.", "The slab is bare and stoichiometric. A learned potential (PET-OMat) chose its cut and starting positions, from which r²SCAN relaxed it, with its middle held. A reconstruction may have been missed.", "The values leave out spin–orbit coupling.", "The remaining notes are on the crystal's structure and ground state.", "The gap in r²SCAN is typically 20 to 30% too narrow, by our tests."], "caution": "Some of these results are doubtful; see the notes after them.", "values": {"surface_energy_J_per_m2": 1.44, "ionisation_energy_eV": 5.42, "electron_affinity_eV": 3.94, "ionisation_energy_hse06_eV": 5.67, "electron_affinity_hse06_eV": 3.76, "work_function_eV": 4.83, "gap_at_face_eV": 0.0, "tensile_surface_stress_averaged_over_directions_N_per_m": 0.7, "outer_atoms_move_out_from_slab_middle_A": {"Sb": 0.06}}, "structure": {"cell": {"a": 6.229}, "sites": [["Ir", "4a", 0.254, 0.254, 0.254], ["Sb", "4a", 0.626, 0.626, 0.626], ["Se", "4a", 0.8703, 0.8703, 0.8703]], "relaxed_in": "r²SCAN", "starting_structure": "a calculated one from the Materials Project", "slab": {"atoms": 72, "thickness_A": 16.7, "surface_cell": {"a": 6.23, "b": 13.93, "gamma": 90.0}}}, "ground_state": {"method": "r²SCAN", "program": "dft", "energy_above_hull_meV_per_atom": 0, "magnetic_order": "none"}, "notes_on_the_results": {"notes": ["The face has states of its own at the Fermi level. Moments or a larger reconstruction could open a gap and lower the energy.", "The band edges in HSE06 rest on its gap for the crystal, of 1.91 eV. In our tests on eight semiconductors of Ru or Ir, HSE06's gaps were 0.3 eV wider than measured on average, and r²SCAN's were the nearer in six.", "HSE06 was run on a mesh that is coarse for a slab with no gap, so its band edges are less sure."]}, "run_times": {"this_property": ["The learned potential PET-OMat, first guess at the structure, which DFT may not use (12 atoms): 14 s on 4 vCPUs (AMD EPYC).", "The learned potential PET-OMat, screening and relaxations of candidate slabs, 3 runs (at most 128 atoms): from 45 s (1 face) to 2.9 min (8 faces) on 16 vCPUs, summing to 5.2 min.", "r²SCAN relaxation in a fixed cell, 2 runs (cell with vacuum): 59 s (24 atoms, 9 k-points, 5 steps) and 68 s (36 atoms, 6 k-points, 6 steps) on 4 vCPUs.", "r²SCAN relaxation in a fixed cell (36 atoms, 30 k-points, cell with vacuum, 4 steps): 5 s on one H100 GPU.", "r²SCAN single point, 4 runs: from 30 s (12 atoms, 150 k-points) to 2.5 min (12 atoms, 945 k-points) on 4 vCPUs, summing to 5.4 min.", "r²SCAN single point (36 atoms, 63 k-points, cell with vacuum): 5 s on one H100 GPU.", "r²SCAN relaxation in a fixed cell, 7 runs (cell with vacuum): from 40 s (48 atoms, 6 k-points, 6 steps) to 3.5 min (72 atoms, 18 k-points, 7 steps) on 16 vCPUs (AMD EPYC), summing to 11 min.", "r²SCAN single point, 8 runs (cell with vacuum): from 23 s (36 atoms, 12 k-points) to 4.2 min (72 atoms, 36 k-points) on 16 vCPUs (AMD EPYC), summing to 11 min.", "r²SCAN single point, 3 runs: from 23 s (12 atoms, 160 k-points) to 65 s (36 atoms, 6 k-points, cell with vacuum) on 4 vCPUs (AMD EPYC), summing to 2.0 min.", "r²SCAN single point with band energies, 4 runs (cell with vacuum): from 49 s (36 atoms, 25 k-points, bands at 16 k-points) to 5.5 min (60 atoms, 63 k-points, bands at 16 k-points) on 16 vCPUs (AMD EPYC), summing to 13 min.", "r²SCAN single point with band energies, 2 runs (12 atoms, bands at 1 k-point): 8 s (32 k-points) and 9 s (54 k-points) on 4 vCPUs (AMD EPYC).", "HSE06 single point with band energies (12 atoms, 54 k-points, bands at 4 k-points): 45 s on 16 vCPUs (AMD EPYC).", "HSE06 single point, 4 runs (cell with vacuum): from 59 s (24 atoms, 9 k-points) to 8.5 min (48 atoms, 8 k-points) on 16 vCPUs (AMD EPYC), summing to 15 min.", "Together these used 16 vCPU-hours and 11 s of an H100.", "These runs were for 4 cuts of its faces together."]}}